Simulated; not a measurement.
{"defect": "Zr in place of Si", "place": "1.5 Å into the amorphous SiO₂ from interface 1, orthorhombic Hf₀.₅Zr₀.₅O₂(100) under amorphous SiO₂", "stack": "orthorhombic Hf₀.₅Zr₀.₅O₂(100) on amorphous SiO₂", "series": ["Zr on the Si site of amorphous SiO₂ in a stack of orthorhombic Hf₀.₅Zr₀.₅O₂(100) on amorphous SiO₂, by its depth at interface 1, orthorhombic Hf₀.₅Zr₀.₅O₂(100) under amorphous SiO₂"], "model": "The clean cell has 261 atoms and is 11.3 × 11.3 Å in the plane. It repeats 13 Å of orthorhombic Hf₀.₅Zr₀.₅O₂ and 13 Å of amorphous SiO₂, with no vacuum. The periodic stack has 13 Å of orthorhombic Hf₀.₅Zr₀.₅O₂(100), at its own lattice, and 13 Å of amorphous SiO₂, with two abrupt interfaces and no hydrogen. The crystal's longest axis is normal to the interfaces, so it is polarised along them, and not across them. The glass was melted and quenched between the crystal's faces, with springs to keep the crystal whole, on the learned potential NEP89, and then annealed on the learned potential PET-MAD, while a restraint kept the layers from polarising along the normal. This one was chosen from 8 that r²SCAN relaxed, by their energies, gaps, built-in fields and odd coordinations. It was made with Hf, of which Zr then replaced half, in an ordered pattern. r²SCAN aged it by keeping whichever of 252 local disturbances lowered it, and relaxed its atoms and its period. It is one model of many possible local structures.", "method": "Plane-wave PAW DFT in our DFT code, with waves that fade out about a cutoff of 510 eV and end at 561, the one k-point (¼, ¼, ¼) and 0.01 eV of Gaussian smearing. The meta-GGA r²SCAN and the screened hybrid HSE06 each relaxed all the atoms, at a fixed lattice. The learned potential PET-MAD, which knows no charge, relaxed 42 starts near this site and proposed 10 forms. Rough neutral single points, and then the relaxed states' orbitals, suggested which charges could be stable with the Fermi level between about -0.5 and 6.9 eV on HSE06's scale below. No charge past ±4 was tried, nor past ±2 in a cell that differs from the clean one only by an O atom or an added H. r²SCAN relaxed the likeliest forms, and some that were built by rule, with the charge 0, −1 or −2. In each charge that it held, it also relaxed any new form among the lowest two that another learned potential found from those forms and 32 or more distortions. That search had two rounds, whose starts and forms are counted together, repeats included. The second had more and other distortions, and handed up to twice as many forms to r²SCAN. HSE06 relaxed the lowest of them and further starts, with the charge 0, −1 or −2. Each charge's lowest state was then solved again, in every functional, with a free spin and a search for lower electronic states. A charge counts only if it stays at the defect. Its periodic images are removed by this study's own solution of Komsa and Pasquarello's model, with a Gaussian charge and a fitted dipole between layers of calculated permittivity, lined up at the far atoms. As a check, HSE06 relaxed each state again in a cell of twice the area, without that search. A layer's band edges are calculated apart, in the same functional on a k-mesh, and lined up by the potential at its inner atoms. They are the bulk material's, and lack a thin layer's confinement, though a monolayer's are those of the lone sheet. A crystal's have r²SCAN's shift from spin–orbit coupling, which nothing else has, and a glass's lie in the tails of its bands. No energy has vibrations or temperature.", "known_errors": "Against 10 measured levels of dangling bonds at Si and SiC under SiO₂, HSE06 was 0.58 eV off on average (28% of the gap). That failed our check, as it did no better between like cases than predicting no change. On Si its +1/0 levels were on average 0.31 eV too low (28%), and its 0/−1 levels 0.13 eV too high (12%). On SiC those of a C adatom over a second-layer C, which may not be the measured centre, were 2.01 eV too high (62%). Against 46 measured levels of main-group defects in bulk crystals, placed in the middle of such stacks' channels, HSE06 gave a value for 43, and was 0.13 eV off on average (7% of the gap). That missed our marks, but beat predicting no change between like cases. Against 24 measured levels of transition metals placed likewise, HSE06 was 0.18 eV off on average (13% of the gap). That passed our check. Against 9 measured levels in insulators, which are less surely assigned, HSE06 gave a value for 7, and was 0.54 eV off on average (8% of the insulator's calculated gap), mostly too low. That missed our marks, but beat predicting no change between like cases. Against 36 measured valence offsets at insulators, HSE06 was 0.73 eV off on average (36% of their size), mostly too low. That missed our marks, but beat predicting no change between like cases. HSE06's isotropic hyperfine couplings were a median of 22% from 9 measured ones. That missed our marks, but beat predicting no change between like cases. A 4×4 k-mesh moved r²SCAN's formation energies of seven defects by up to 0.03 eV (about 1%) in a stack on Si that is 12 Å wide, and a Si vacancy's by 0.18 eV (about 5%) in one of 11 Å. The search for forms had one round unless the method says two, and it can miss a lower one, above all in a glass. After one round, a harder search put some charge over 0.1 eV lower in r²SCAN in 18 of 70 random defects, by 0.55 eV on average (19% of those formation energies) and up to 1.3. After two, a third round did so in 8 of 50 others, by 0.47 eV on average (23% of those formation energies) and up to 1.0. A state with fewer than two unpaired electrons had our DFT code's light search for lower electronic states, and its standard one lowered none of 180 such states. In 139 defects, VASP's r²SCAN levels on the same structures differed by 0.02 eV on average (0.8% of the first layer's HSE06 gap).", "notes": ["The defect may have further levels in its own layer's wider gap, since a charge whose orbital lies in the bands of orthorhombic Hf₀.₅Zr₀.₅O₂ can't be kept on it here.", "At a level outside the gap of orthorhombic Hf₀.₅Zr₀.₅O₂, one of the two charges would in time give its carrier to those bands. It stays at the defect here, since this thin cell's gap is wider or its own atoms hold it."], "conventions": "Edges, levels and orbitals count from each functional's own valence edge of orthorhombic Hf₀.₅Zr₀.₅O₂, where that layer comes nearest to the defect. A formation energy has the Fermi level there, and exchanges atoms with hcp Zr and Si. A solid element has its r²SCAN structure, a dense k-mesh, and no spin unless it's Cr, Mn, Fe, Co or Ni. A hybrid's energy for a metal is a doubtful zero, as the program often warned there of an unstable state, and its search lowered Co and Ni by 0.1 to 0.3 eV an atom. Atoms keep their numbers in the clean stack. The near atoms' places count from the defect's centre, with z across the layers. Each is at its periodic image nearest that, so a bond may cross the cell's edge. An IAO charge is an atom's charge in our DFT code's intrinsic atomic orbitals. A distortion includes any shift of whole layers against each other, which so small a cell can exaggerate.", "the_site_in_the_clean_stack_in_HSE06": {"atoms": [{"atom": "Si154", "bonds_angstrom": ["O 1.592", "O 1.611", "O 1.621", "O 1.704"], "bond_angles_degrees": [101.8, 104.4, 107.5, 108.1, 116.1, 117.7], "iao_charge": 1.77}]}, "band_edges_eV": {"HSE06": {"orthorhombic Hf₀.₅Zr₀.₅O₂": {"valence": 0.0, "conduction": 5.57}, "amorphous SiO₂": {"valence": -0.53, "conduction": 6.94}}, "HISS": {"orthorhombic Hf₀.₅Zr₀.₅O₂": {"valence": 0.0, "conduction": 6.44}, "amorphous SiO₂": {"valence": -0.57, "conduction": 7.97}}, "TASK": {"orthorhombic Hf₀.₅Zr₀.₅O₂": {"valence": 0.0, "conduction": 5.2}, "amorphous SiO₂": {"valence": -0.52, "conduction": 7.98}}, "r²SCAN": {"orthorhombic Hf₀.₅Zr₀.₅O₂": {"valence": 0.0, "conduction": 4.45}, "amorphous SiO₂": {"valence": -0.43, "conduction": 5.93}}, "G₀W₀ from HSE06, in the bulk crystal, on HSE06's scale, with no like correction to the defect's levels": {"known_error": "G₀W₀'s edges aren't shown to be better than the hybrids'. It has no vertex terms or vibrations, its gap of Si is 1.41 eV, or 26% over the 1.12 measured at room temperature, and a start from r²SCAN made seven crystals' gaps 6 to 15% narrower.", "orthorhombic Hf₀.₅Zr₀.₅O₂": {"valence": -0.77, "conduction": 5.62}}}, "lowest held charges as the Fermi level rises through the gap of orthorhombic Hf₀.₅Zr₀.₅O₂": {"HSE06": ["0", "−1"], "HISS": ["0", "−1"], "TASK": ["0", "−1"], "r²SCAN": ["0"]}, "charge_transition_levels": [{"charges": "0/−1", "eV": {"HSE06": 5.36, "HISS": 6.01, "TASK": 5.05, "r²SCAN": 4.56}, "against orthorhombic Hf₀.₅Zr₀.₅O₂": {"in the gap": ["HSE06", "HISS", "TASK"], "over the conduction edge": ["r²SCAN"]}, "in_HSE06": {"both_charges_can_be_the_lowest": true, "mass_weighted_distortion_angstrom_root_u": 2.6, "from the edges of orthorhombic Hf₀.₅Zr₀.₅O₂, eV": {"over_valence": 5.36, "under_conduction": 0.2}, "from the edges of amorphous SiO₂, eV": {"over_valence": 5.89, "under_conduction": 1.58}, "at the fixed atoms of charge −1": {"vertical_level_eV": 4.35, "relaxation_energy_eV": 1.01}, "eV in a cell of twice the area": 5.41}}, {"charges": "−1/−2", "eV": {"HSE06": 5.74, "HISS": 6.68, "TASK": 5.54}, "against orthorhombic Hf₀.₅Zr₀.₅O₂": {"over the conduction edge": ["HSE06", "HISS", "TASK"]}, "in_HSE06": {"both_charges_can_be_the_lowest": true, "mass_weighted_distortion_angstrom_root_u": 5.3, "from the edges of orthorhombic Hf₀.₅Zr₀.₅O₂, eV": {"over_valence": 5.74, "under_conduction": -0.18}, "from the edges of amorphous SiO₂, eV": {"over_valence": 6.27, "under_conduction": 1.2}, "at the fixed atoms of charge −2": {"vertical_level_eV": 4.51, "relaxation_energy_eV": 1.24}, "eV in a cell of twice the area": 5.75}}], "U = E(q+1) + E(q−1) − 2E(q), in eV, by q": {"−1": {"HSE06": 0.38, "HISS": 0.67, "TASK": 0.49}}, "charge_states": [{"charge": "0", "formation_energy_eV": {"HSE06": -1.05, "HISS": -1.09, "r²SCAN": -1.15}, "in_HSE06": {"net_spin_moment_mu_B": 0, "atoms": [{"atom": "Zr262", "bonds_angstrom": {"O145": 1.908, "O237": 1.937, "O141": 2.006, "O242": 2.093, "O240": 2.515, "O250": 2.582, "O196": 2.615}, "iao_charge": 1.62}], "new_bonds_angstrom": {"O141–Zr262": 2.01, "O145–Zr262": 1.91, "O196–Zr262": 2.62, "O237–Zr262": 1.94, "O240–Zr262": 2.52, "O242–Zr262": 2.09, "O250–Zr262": 2.58}, "largest_move_of_a_host_atom_angstrom": {"within 5 Å": 0.62, "beyond": 0.21}, "included_correction_for_periodic_images_eV": 0.0, "near_atoms_angstrom": {"Zr262": [0.0, 0.0, 0.0], "O145": [1.7, 0.16, -0.85], "O237": [-0.66, 1.54, 0.98], "O141": [-0.69, -1.49, 1.15], "O242": [-1.58, -0.25, -1.35], "O240": [1.43, -0.48, 2.01], "O250": [0.26, -2.11, -1.46], "O196": [-0.31, 2.13, -1.49], "Si166": [0.6, -1.95, 1.95], "Si159": [-1.15, 2.65, -0.08], "O193": [1.43, -2.92, 0.9], "Si175": [1.48, -2.95, -0.74], "Si169": [-3.15, -0.69, -1.14], "O135": [-2.59, 2.39, -0.72], "Hf48": [2.67, -0.51, -2.42], "O128": [1.29, 0.7, -3.44], "Zr44": [-1.19, -1.93, -2.98]}}, "change of HSE06's formation energy in a cell of twice the area, eV": 0.0}, {"charge": "−1", "formation_energy_eV": {"HSE06": 4.31, "HISS": 4.92, "r²SCAN": 3.41}, "in_HSE06": {"net_spin_moment_mu_B": 1, "atoms": [{"atom": "Zr262", "bonds_angstrom": {"O145": 1.91, "O237": 1.954, "O141": 2.012, "O242": 2.067, "O250": 2.461, "O196": 2.601, "O240": 2.62}, "iao_charge": 1.6}, {"atom": "Zr44", "bonds_angstrom": {"O250": 2.143, "O103": 2.179, "O97": 2.184, "O126": 2.222, "O233": 2.29, "O119": 2.307, "O242": 2.343}, "iao_charge": 1.33, "iao_charge_in_the_clean_stack": 1.64}], "new_bonds_angstrom": {"O141–Zr262": 2.01, "O145–Zr262": 1.91, "O196–Zr262": 2.6, "O237–Zr262": 1.95, "O240–Zr262": 2.62, "O242–Zr262": 2.07, "O250–Zr262": 2.46}, "largest_move_of_a_host_atom_angstrom": {"within 5 Å": 0.63, "beyond": 0.24}, "hirshfeld_spins": {"Zr44": 0.64}, "hyperfine_couplings_MHz": [{"atom": "Zr44", "isotope": "Zr-91", "isotropic": 99.2, "principal_values": [63.4, 95.7, 138.5]}, {"atom": "O119", "isotope": "O-17", "isotropic": -1.9, "principal_values": [-10.1, 1.6, 2.8]}, {"atom": "O97", "isotope": "O-17", "isotropic": 2.8, "principal_values": [-1.5, 4.6, 5.4]}, {"atom": "Zr33", "isotope": "Zr-91", "isotropic": 4.2, "principal_values": [2.7, 4.5, 5.3]}], "localised_orbitals": [{"eV": 4.91, "spin": "up", "filling": 1.0, "share_on_the_near_atoms": 0.69, "largest_shares": {"Zr44": 0.57}}], "included_correction_for_periodic_images_eV": -0.01, "near_atoms_angstrom": {"Zr262": [-0.02, -0.05, -0.07], "O237": [-0.65, 1.49, 0.95], "O145": [1.71, 0.15, -0.85], "O141": [-0.67, -1.48, 1.19], "O242": [-1.64, -0.22, -1.34], "O250": [0.22, -2.14, -1.35], "O240": [1.48, -0.49, 2.04], "O196": [-0.31, 2.1, -1.5], "Si166": [0.63, -1.94, 1.96], "Si159": [-1.14, 2.62, -0.08], "Si175": [1.47, -2.97, -0.71], "O193": [1.45, -2.94, 0.93], "Si169": [-3.2, -0.67, -1.12], "O135": [-2.59, 2.38, -0.72], "Hf48": [2.66, -0.52, -2.42], "Zr44": [-1.21, -1.9, -2.92], "O128": [1.33, 0.71, -3.46], "O233": [-3.23, -2.08, -1.85], "O119": [-1.85, 0.05, -3.99], "O97": [0.13, -1.61, -4.62], "O126": [-1.06, -4.07, -3.36], "O103": [-2.77, -2.34, -4.38]}}, "change of HSE06's formation energy in a cell of twice the area, eV": 0.04, "higher_forms_without_the_electronic_search": {"r²SCAN": [{"eV_higher": 0.82, "net_spin_moment_mu_B": 1, "new_bonds_angstrom": {"O141–Zr262": 2.01, "O145–Zr262": 1.94, "O196–Zr262": 2.74, "O237–Zr262": 1.96, "O240–Zr262": 2.62, "O242–Zr262": 2.06, "O250–Zr262": 2.54}}]}}, {"charge": "−2", "formation_energy_eV": {"HSE06": 10.06, "HISS": 11.6}, "in_HSE06": {"net_spin_moment_mu_B": 0, "atoms": [{"atom": "Zr262", "bonds_angstrom": {"O145": 1.908, "O237": 1.98, "O141": 2.033, "O242": 2.051, "O250": 2.421, "O196": 2.49, "O240": 2.785}, "iao_charge": 1.52}], "new_bonds_angstrom": {"O141–Zr262": 2.03, "O145–Zr262": 1.91, "O196–Zr262": 2.49, "O237–Zr262": 1.98, "O240–Zr262": 2.79, "O242–Zr262": 2.05, "O250–Zr262": 2.42}, "largest_move_of_a_host_atom_angstrom": {"within 5 Å": 0.7, "beyond": 0.2}, "localised_orbitals": [{"eV": 4.96, "spin": "both", "filling": 1.0, "share_on_the_near_atoms": 0.52, "largest_shares": {"Zr44": 0.3, "Hf39": 0.16, "O128": 0.07, "O97": 0.06}}], "included_correction_for_periodic_images_eV": 0.0, "near_atoms_angstrom": {"Zr262": [-0.01, -0.04, -0.22], "O237": [-0.62, 1.45, 0.93], "O141": [-0.64, -1.4, 1.15], "O145": [1.77, 0.18, -0.86], "O242": [-1.72, -0.23, -1.35], "O250": [0.17, -2.19, -1.32], "O196": [-0.3, 2.09, -1.49], "O240": [1.54, -0.47, 2.05], "Si166": [0.64, -1.88, 1.94], "Si159": [-1.13, 2.6, -0.06], "Si175": [1.45, -2.98, -0.71], "O193": [1.44, -2.92, 0.94], "Si169": [-3.27, -0.68, -1.12], "O135": [-2.58, 2.38, -0.72], "Zr44": [-1.19, -1.83, -2.92], "Hf48": [2.67, -0.51, -2.44], "O128": [1.56, 0.86, -3.54]}}, "change of HSE06's formation energy in a cell of twice the area, eV": 0.05}], "to_add_to_HSE06's_formation_energies_eV": {"with Si from amorphous SiO₂ that is in equilibrium with the element O": -8.58}, "charges_tried_and_not_held": {"r²SCAN": {"−2": "an electron lay in the stack's own empty states, wholly or in part"}}, "agreement_of_the_functionals": {"formation_energies_of_one_sign": "3 of 3"}, "run_times": ["r²SCAN relaxation in our DFT code, 10 runs (261 atoms): 148 to 607 s each on 16 vCPUs (AMD EPYC, Intel Xeon, Intel Xeon 6975P-C).", "search of the defect's forms with the learned potential PET-MAD, 2 runs (261 atoms): 151 to 190 s each on 16 vCPUs (Intel Xeon).", "r²SCAN single point with a search for lower states in our DFT code, 3 runs (261 atoms): 239 to 562 s each on 16 vCPUs (AMD EPYC, AMD EPYC 9755).", "r²SCAN rough single points on the proposed forms in our DFT code, 2 runs (261 atoms): 50 to 186 s each on 16 vCPUs (AMD EPYC, Intel Xeon).", "relaxations with a learned potential, and not DFT, 4 runs (261 atoms): 7 to 14 s each on one shared H100.", "HSE06 relaxation in our DFT code, 3 runs (261 atoms): 552 to 2,165 s each on 16 vCPUs (AMD EPYC, AMD EPYC 9755, Intel Xeon 6975P-C).", "HSE06 single point with a search for lower states in our DFT code (261 atoms): 51 s on one H200.", "HSE06 relaxation in our DFT code (261 atoms): 903 s on 32 vCPUs (AMD EPYC).", "HSE06 single point with a search for lower states in our DFT code, 3 runs (261 atoms): 1,111 to 2,129 s each on 32 vCPUs (AMD EPYC, Intel Xeon).", "HISS single point with a search for lower states in our DFT code, 4 runs (261 atoms): 71 to 94 s each on one H100.", "TASK single point with a search for lower states in our DFT code, 3 runs (261 atoms): 18 to 40 s each on one H100.", "TASK single point with a search for lower states in our DFT code (261 atoms): 261 s on 16 vCPUs (AMD EPYC).", "HSE06 single point with a search for lower states in our DFT code, 2 runs (261 atoms): 45 to 54 s each on one H100.", "HSE06 relaxation in our DFT code (522 atoms): 51 s on one H200.", "HSE06 relaxation in our DFT code, 3 runs (522 atoms): 61 to 120 s each on one H100."]}